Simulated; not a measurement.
{"formula": "Hf2GaSb3", "space_group": "P-4m2", "property": "surface energy and work function", "of": {"face": "(1 0 1)", "terminations": ["half a plane of Sb, with Sb at 0.96 Å and Ga at 1.37 Å beneath it as cut", "half a plane of Sb, with Sb at 0.41 Å and 2 Hf at 1.30 Å beneath it as cut"]}, "method": {"name": "r²SCAN on a slab", "program": "dft", "known_error": "In our r²SCAN tests, work functions were 0.2 eV too low on average and up to 0.7 (37 faces of 16 crystals), and five elements' mean surface energies within 21% of measurement; compounds' are untested."}, "notes": ["The surface stress is rough: in our test on one face of a metal, it went from 0.8 to 1.9 N/m with the mesh and the thickness.", "The cut leaves half of one plane on each side, and a face that ends in a whole plane can have very different values.", "The cut breaks 14.8 Hf–Sb (2.97 to 3.08 Å), 5.4 Ga–Sb (2.76 Å) and 2.7 Hf–Ga (2.99 Å) bonds per nm², for the two new faces together.", "The slab's two sides differ, so its energy and stress are their means, and any pair of numbers is in the order of the terminations.", "The slab is bare and stoichiometric. A learned potential (PET-OMat) chose its cut and starting positions, from which r²SCAN relaxed it, with its middle held. A reconstruction may have been missed, and no other thickness was tried.", "The values leave out spin–orbit coupling."], "caution": "Some of these results are doubtful; see the notes after them.", "values": {"mean_surface_energy_J_per_m2": 1.13, "work_function_eV": [4.68, 4.6], "mean_tensile_surface_stress_averaged_over_directions_N_per_m": 1.2, "outer_atoms_move_out_from_slab_middle_A": [{"Sb": -0.01}, {"Sb": -0.03}]}, "structure": {"cell": {"a": 3.908, "c": 8.686}, "sites": [["Hf", "2g", 0, 0.5, 0.2605], ["Ga", "1a", 0, 0, 0], ["Sb", "1b", 0.5, 0.5, 0], ["Sb", "2g", 0, 0.5, 0.6151]], "relaxed_in": "r²SCAN", "starting_structure": "a calculated one from the Materials Project", "slab": {"atoms": 48, "thickness_A": 14.3, "surface_cell": {"a": 7.82, "b": 9.52, "gamma": 90.0}}}, "ground_state": {"method": "r²SCAN", "program": "dft", "energy_above_hull_meV_per_atom": 0, "magnetic_order": "none"}, "notes_on_the_results": {"notes": ["Relaxing forms new Ga–Sb bonds of 2.89 Å in place of severed ones.", "It moves Sb atoms by up to 1.1 Å, so the values are of a face that has rearranged, and may no longer end as it was cut.", "Another cut of this face gives 1.13 J/m², as the mean of its two sides."]}, "run_times": {"this_property": ["The learned potential PET-OMat, first guess at the structure, which DFT may not use (6 atoms): 6 s on 4 vCPUs (AMD EPYC).", "The learned potential PET-OMat, screening and relaxations of candidate slabs, 3 runs (at most 112 atoms): from 33 s (1 face) to 2.1 min (12 faces) on 16 vCPUs, summing to 3.2 min.", "r²SCAN relaxation in a fixed cell, 6 runs (cell with vacuum): from 18 s (12 atoms, 100 k-points, 5 steps) to 3.1 min (48 atoms, 25 k-points, 7 steps) on 16 vCPUs (AMD EPYC), summing to 11 min.", "r²SCAN single point, 4 runs: from 26 s (6 atoms, 1,568 k-points) to 84 s (6 atoms, 1,596 k-points) on 4 vCPUs (AMD EPYC), summing to 3.8 min.", "r²SCAN single point, 8 runs: from 29 s (12 atoms, 833 k-points) to 2.6 min (48 atoms, 56 k-points, cell with vacuum) on 16 vCPUs (AMD EPYC), summing to 11 min.", "Together these used 6.8 vCPU-hours.", "These runs were for 6 cuts of its faces together."]}}